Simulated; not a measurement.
{"formula": "Sb8Se3S9", "space_group": "P-1", "property": "Mössbauer parameters", "of": {"nucleus": "121Sb"}, "method": {"name": "r²SCAN+rVV10", "program": "dft", "known_error": "In our tests its isomer shifts missed 16 measured ones by 0.5 mm/s on average, and its quadrupole couplings missed 83 measured ones of various elements, three of them Sb's, by 10% in the median."}, "notes": ["The parameters are for atoms at rest. Velocities are for the γ ray of 37.13 keV. The coupling is eQVzz, for the ground level's tabulated quadrupole moment Q of −543 mb (Stone, IAEA, INDC(NDS)-0833, 2021). A site's number counts its element's sites in the structure's order.", "The isomer shift is against InSb, from the density at the nucleus by a straight line that is fitted to the measured shifts of 16 sites. In our tests that line put InSb itself at +0.47 mm/s, and not at zero. How well it ranks similar crystals hasn't been tested.", "Spin–orbit coupling is left out, which can move the gradients at and beside Sb. In our tests it moved some heavy elements' by next to nothing, and Bi's in Bi₂Se₃ by over half.", "The remaining notes are on the crystal's structure and ground state.", "The gap in r²SCAN+rVV10 is typically 20 to 30% too narrow, by our tests."], "values": {"sites": {"Sb1": {"isomer_shift_mm_per_s": -6.29, "quadrupole_coupling_mm_per_s": 8.72, "Vzz_1e21_V_per_m2": -19.9, "asymmetry": 0.28, "Vzz_axis": "towards a neighbouring S"}, "Sb2": {"isomer_shift_mm_per_s": -6.01, "quadrupole_coupling_mm_per_s": 6.9, "Vzz_1e21_V_per_m2": -15.7, "asymmetry": 0.3, "Vzz_axis": "at 61° to its shortest bond (to S)"}, "Sb3": {"isomer_shift_mm_per_s": -6.08, "quadrupole_coupling_mm_per_s": 7.73, "Vzz_1e21_V_per_m2": -17.6, "asymmetry": 0.31, "Vzz_axis": "at 40° to its shortest bond (to S)"}, "Sb4": {"isomer_shift_mm_per_s": -6.22, "quadrupole_coupling_mm_per_s": 8.2, "Vzz_1e21_V_per_m2": -18.7, "asymmetry": 0.1, "Vzz_axis": "at 18° to its shortest bond (to Se)"}, "Sb5": {"isomer_shift_mm_per_s": -6.21, "quadrupole_coupling_mm_per_s": 8.44, "Vzz_1e21_V_per_m2": -19.2, "asymmetry": 0.06, "Vzz_axis": "towards a neighbouring S"}, "Sb6": {"isomer_shift_mm_per_s": -5.92, "quadrupole_coupling_mm_per_s": 7.48, "Vzz_1e21_V_per_m2": -17.1, "asymmetry": 0.3, "Vzz_axis": "at 58° to its shortest bond (to S)"}, "Sb7": {"isomer_shift_mm_per_s": -6.14, "quadrupole_coupling_mm_per_s": 7.01, "Vzz_1e21_V_per_m2": -16.0, "asymmetry": 0.38, "Vzz_axis": "at 43° to its shortest bond (to S)"}, "Sb8": {"isomer_shift_mm_per_s": -6.26, "quadrupole_coupling_mm_per_s": 8.46, "Vzz_1e21_V_per_m2": -19.3, "asymmetry": 0.28, "Vzz_axis": "at 16° to its shortest bond (to S)"}}, "mean_isomer_shift_mm_per_s": -6.14}, "structure": {"cell": {"a": 7.746, "b": 11.295, "c": 12.222, "alpha": 90.31, "beta": 108.35, "gamma": 90}, "sites": [["Sb", "2i", 0.0511, 0.4671, 0.3536], ["Sb", "2i", 0.113, 0.3342, 0.9701], ["Sb", "2i", 0.1396, 0.8228, 0.5312], ["Sb", "2i", 0.2049, 0.96, 0.1508], ["Sb", "2i", 0.3083, 0.0334, 0.8532], ["Sb", "2i", 0.3606, 0.168, 0.473], ["Sb", "2i", 0.3928, 0.6721, 0.0293], ["Sb", "2i", 0.4448, 0.5336, 0.6462], ["Se", "2i", 0.0186, 0.1958, 0.7832], ["Se", "2i", 0.0961, 0.8691, 0.944], ["Se", "2i", 0.2711, 0.3048, 0.2863], ["S", "2i", 0.0633, 0.0613, 0.3783], ["S", "2i", 0.1461, 0.3757, 0.5458], ["S", "2i", 0.187, 0.5591, 0.1204], ["S", "2i", 0.2284, 0.6893, 0.7044], ["S", "2i", 0.3143, 0.4431, 0.8739], ["S", "2i", 0.3492, 0.6203, 0.4515], ["S", "2i", 0.3983, 0.1231, 0.0468], ["S", "2i", 0.4345, 0.9414, 0.6212], ["S", "2i", 0.4776, 0.8063, 0.2051]], "relaxed_in": "r²SCAN+rVV10", "starting_structure": "an ordered model of a disordered alloy, made by putting other elements into a structure from the Materials Project or the Crystallography Open Database and relaxing it with the learned potential PET-OMat"}, "ground_state": {"method": "r²SCAN+rVV10", "program": "dft", "energy_above_hull_meV_per_atom": 4, "magnetic_order": "none"}, "notes_on_the_results": {"notes": ["By Löwdin's projections, Sb1's valence shell holds 1.88 s and 2.39 p electrons, of which the p orbital along the axis of Vzz holds 0.87 electrons, and the two across it 0.76 each on average; Sb5's valence shell holds 1.88 s and 2.41 p electrons, of which the p orbital along the axis of Vzz holds 0.87 electrons, and the two across it 0.77 each on average; Sb8's valence shell holds 1.88 s and 2.39 p electrons, of which the p orbital along the axis of Vzz holds 0.88 electrons, and the two across it 0.76 each on average. These counts move charge from anions to cations, so they compare only between sites with like neighbours, and to about 0.03 electron. In our tests an imbalance of under 0.2 electron followed the gradient poorly. In a few test crystals an s electron was worth about −19 mm/s of shift, and a p electron +1."]}, "run_times": {"this_property": ["r²SCAN+rVV10 single point with electric field gradients (40 atoms, 45 k-points): 37 s on 16 vCPUs (AMD EPYC).", "r²SCAN+rVV10 single point (40 atoms, 45 k-points): 68 s on 16 vCPUs (AMD EPYC).", "Together these used 28 vCPU-minutes."]}}